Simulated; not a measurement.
{"series": "ZrO2 with 4 X on cation sites, in a cell of 32 formula units, with the dopants clustered on neighbouring sites, stress-free", "what_changes": "the element X", "about": "These values are gathered from the members' own records, and the series may have further members that aren't given here. A pair of members is compared in the methods that have both. The methods disagree on it if two put it in opposite orders, each by more than any stated margin, and it's otherwise too close to tell if one is within that margin. Signs are counted likewise. A percentage is null where the mean size is within the margin. Agreement between methods doesn't show that they're right.", "quantities": [{"quantity": "the monoclinic (P2₁/c) phase's energy over the polar phase's, in meV per formula unit", "methods_and_checks": ["DFT, from structures that the learned potential PET-MAD proposed. Each semilocal functional has its own relaxations, and any other method is a single point on those of r²SCAN+rVV10. The nearest checks against measurements follow, for r²SCAN+rVV10. The tetragonal phase's energy over the monoclinic's at 0 K, against the heats of that change in hot HfO2 and ZrO2: 28% too high on 2 values (mark 30%); the change is 98% off. This missed our marks. Whether the dopants with which one lab found a high remanent polarisation (Y, La, Sr, Ba, Nd, Sm and Er) favour polar over monoclinic HfO2, at 6.25%, more than those with a low one (Al, Ga, In, Mg, Co and Ni): 42 of 42 pairs go the right way. This met our marks. The order within either group wasn't tested. Which way HfO2's phases move with more Y, Sr, Ba, Mg or Ce, against experiment: 5 of 6 go the right way. This met our marks. The wrong one is Mg's."], "members": [{"member": "Si", "note": "No value, as the polar phase relaxed to a structure nearer to the tetragonal phase."}, {"member": "Ge", "note": "Its own record lists a doubt. The cell that is listed as the monoclinic phase is strongly distorted, and lies 26% of the way to the tetragonal phase.", "r²SCAN": -18.6, "PBEsol": -22.3, "LDA": -11.9, "HSE06": -30.1}, {"member": "Ce", "r²SCAN+rVV10": -7.5, "r²SCAN": -24.6, "PBEsol": -26.5, "LDA": -10.7, "HSE06": -36.9}]}, {"quantity": "the tetragonal (P4₂/nmc) phase's energy over the polar phase's, in meV per formula unit", "methods_and_checks": ["DFT, from structures that the learned potential PET-MAD proposed. Each semilocal functional has its own relaxations, and any other method is a single point on those of r²SCAN+rVV10. The nearest checks against measurements follow, for r²SCAN+rVV10. The tetragonal phase's energy over the monoclinic's at 0 K, against the heats of that change in hot HfO2 and ZrO2: 28% too high on 2 values (mark 30%); the change is 98% off. This missed our marks. Whether the dopants with which one lab found a high remanent polarisation (Y, La, Sr, Ba, Nd, Sm and Er) favour polar over monoclinic HfO2, at 6.25%, more than those with a low one (Al, Ga, In, Mg, Co and Ni): 42 of 42 pairs go the right way. This met our marks. The order within either group wasn't tested. Which way HfO2's phases move with more Y, Sr, Ba, Mg or Ce, against experiment: 5 of 6 go the right way. This met our marks. The wrong one is Mg's."], "members": [{"member": "Si", "note": "No value, as the polar phase relaxed to a structure nearer to the tetragonal phase."}, {"member": "Ge", "r²SCAN+rVV10": -6.9, "r²SCAN": -2.9, "PBEsol": -2.3, "LDA": -15.0, "HSE06": -1.7}, {"member": "Ce", "r²SCAN+rVV10": 7.1, "r²SCAN": 12.6, "PBEsol": 4.3, "LDA": -14.1, "HSE06": 14.8}], "agreement": {"margin": 2.0, "all methods": {"on_each_member's_sign": {"agree": 0, "disagree": 1, "too_close_to_tell": 1}, "on_each_pair's_order": {"agree": 0, "disagree": 0, "too_close_to_tell": 1}}, "r²SCAN against r²SCAN+rVV10": {"on_each_member's_sign": {"agree": 2, "disagree": 0}, "on_each_pair's_order": {"agree": 1, "disagree": 0}, "mean_difference": 4.75, "mean_absolute_difference_as_percent_of_the_mean_size": 67.9, "mean_absolute_difference_in_changes_between_members_as_percent_of_their_mean_size": 10.7}, "PBEsol against r²SCAN+rVV10": {"on_each_member's_sign": {"agree": 2, "disagree": 0}, "on_each_pair's_order": {"agree": 1, "disagree": 0}, "mean_difference": 0.9, "mean_absolute_difference_as_percent_of_the_mean_size": 52.9, "mean_absolute_difference_in_changes_between_members_as_percent_of_their_mean_size": 52.9}, "LDA against r²SCAN+rVV10": {"on_each_member's_sign": {"agree": 1, "disagree": 1}, "on_each_pair's_order": {"agree": 0, "disagree": 0, "too_close_to_tell": 1}, "mean_difference": -14.6, "mean_absolute_difference_as_percent_of_the_mean_size": 209.3, "mean_absolute_difference_in_changes_between_members_as_percent_of_their_mean_size": 93.6}, "HSE06 against r²SCAN+rVV10": {"on_each_member's_sign": {"agree": 1, "disagree": 0, "too_close_to_tell": 1}, "on_each_pair's_order": {"agree": 1, "disagree": 0}, "mean_difference": 6.45, "mean_absolute_difference_as_percent_of_the_mean_size": 92.1, "mean_absolute_difference_in_changes_between_members_as_percent_of_their_mean_size": 17.9}}}, {"quantity": "the polar phase's gap, in eV", "methods_and_checks": ["DFT, from structures that the learned potential PET-MAD proposed. Each semilocal functional has its own relaxations, and any other method is a single point on those of r²SCAN+rVV10. The gap counts a defect's level. The nearest checks against measurements follow. The HSE06 gap, against a film of Hf0.5Zr0.5O2: 6% too high on 1 value (mark 10%). This met our marks."], "members": [{"member": "Si", "note": "No value, as the polar phase relaxed to a structure nearer to the tetragonal phase."}, {"member": "Ge", "r²SCAN+rVV10": 4.19, "r²SCAN": 4.19, "PBEsol": 3.56, "LDA": 3.62, "HSE06": 5.33}, {"member": "Ce", "r²SCAN+rVV10": 2.32, "r²SCAN": 2.28, "PBEsol": 2.04, "LDA": 2.09, "HSE06": 3.87}], "agreement": {"margin": 0.03, "all methods": {"on_each_member's_sign": {"agree": 2, "disagree": 0}, "on_each_pair's_order": {"agree": 1, "disagree": 0}}, "r²SCAN against r²SCAN+rVV10": {"on_each_member's_sign": {"agree": 2, "disagree": 0}, "on_each_pair's_order": {"agree": 1, "disagree": 0}, "mean_difference": -0.02, "mean_absolute_difference_as_percent_of_the_mean_size": 0.6, "mean_absolute_difference_in_changes_between_members_as_percent_of_their_mean_size": 2.1}, "PBEsol against r²SCAN+rVV10": {"on_each_member's_sign": {"agree": 2, "disagree": 0}, "on_each_pair's_order": {"agree": 1, "disagree": 0}, "mean_difference": -0.455, "mean_absolute_difference_as_percent_of_the_mean_size": 14.0, "mean_absolute_difference_in_changes_between_members_as_percent_of_their_mean_size": 18.7}, "LDA against r²SCAN+rVV10": {"on_each_member's_sign": {"agree": 2, "disagree": 0}, "on_each_pair's_order": {"agree": 1, "disagree": 0}, "mean_difference": -0.4, "mean_absolute_difference_as_percent_of_the_mean_size": 12.3, "mean_absolute_difference_in_changes_between_members_as_percent_of_their_mean_size": 18.2}, "HSE06 against r²SCAN+rVV10": {"on_each_member's_sign": {"agree": 2, "disagree": 0}, "on_each_pair's_order": {"agree": 1, "disagree": 0}, "mean_difference": 1.34, "mean_absolute_difference_as_percent_of_the_mean_size": 41.3, "mean_absolute_difference_in_changes_between_members_as_percent_of_their_mean_size": 21.9}}}, {"quantity": "the barrier to uniform reversal by the tetragonal structure, in meV per formula unit", "methods_and_checks": ["DFT, from structures that the learned potential PET-MAD proposed. Each semilocal functional has its own relaxations, and any other method is a single point on those of r²SCAN+rVV10. A barrier is its top over the starting state, so it leaves out the larger climb from any lower structure on the way. Barriers have no measured values. The nearest checks against measurements follow, for r²SCAN+rVV10. The steepest slope of a uniform reversal's energy against its polarisation, on the route where it's least, against the coercive fields along c of (111) HfO2 films with Ce, Y or Zr: 7.7 times as large on 5 values (mark 50%). This missed our marks. Films switch by nuclei and moving walls."], "members": [{"member": "Si", "note": "No value, as the polar phase relaxed to a structure nearer to the tetragonal phase."}, {"member": "Ge", "r²SCAN+rVV10": 24.5, "r²SCAN": 24.1, "PBEsol": 27.8, "LDA": 25.1, "HSE06": 25.6}, {"member": "Ce", "r²SCAN+rVV10": 21.6, "r²SCAN": 22.0, "PBEsol": 19.5, "LDA": 14.4, "HSE06": 22.3}], "agreement": {"margin": 2.0, "all methods": {"on_each_member's_sign": {"agree": 2, "disagree": 0}, "on_each_pair's_order": {"agree": 1, "disagree": 0}}, "r²SCAN against r²SCAN+rVV10": {"on_each_member's_sign": {"agree": 2, "disagree": 0}, "on_each_pair's_order": {"agree": 1, "disagree": 0}, "mean_difference": 0.0, "mean_absolute_difference_as_percent_of_the_mean_size": 1.7, "mean_absolute_difference_in_changes_between_members_as_percent_of_their_mean_size": 27.6}, "PBEsol against r²SCAN+rVV10": {"on_each_member's_sign": {"agree": 2, "disagree": 0}, "on_each_pair's_order": {"agree": 1, "disagree": 0}, "mean_difference": 0.6, "mean_absolute_difference_as_percent_of_the_mean_size": 11.7, "mean_absolute_difference_in_changes_between_members_as_percent_of_their_mean_size": 186.2}, "LDA against r²SCAN+rVV10": {"on_each_member's_sign": {"agree": 2, "disagree": 0}, "on_each_pair's_order": {"agree": 1, "disagree": 0}, "mean_difference": -3.3, "mean_absolute_difference_as_percent_of_the_mean_size": 16.9, "mean_absolute_difference_in_changes_between_members_as_percent_of_their_mean_size": 269.0}, "HSE06 against r²SCAN+rVV10": {"on_each_member's_sign": {"agree": 2, "disagree": 0}, "on_each_pair's_order": {"agree": 1, "disagree": 0}, "mean_difference": 0.9, "mean_absolute_difference_as_percent_of_the_mean_size": 3.9, "mean_absolute_difference_in_changes_between_members_as_percent_of_their_mean_size": 13.8}}}, {"quantity": "the barrier to uniform reversal across the cation planes, in meV per formula unit", "methods_and_checks": ["DFT, from structures that the learned potential PET-MAD proposed. Each semilocal functional has its own relaxations, and any other method is a single point on those of r²SCAN+rVV10. A barrier is its top over the starting state, so it leaves out the larger climb from any lower structure on the way. Barriers have no measured values. The nearest checks against measurements follow, for r²SCAN+rVV10. The steepest slope of a uniform reversal's energy against its polarisation, on the route where it's least, against the coercive fields along c of (111) HfO2 films with Ce, Y or Zr: 7.7 times as large on 5 values (mark 50%). This missed our marks. Films switch by nuclei and moving walls."], "members": [{"member": "Si", "note": "No value, as the polar phase relaxed to a structure nearer to the tetragonal phase."}, {"member": "Ge", "r²SCAN+rVV10": 170.4, "r²SCAN": 186.9, "PBEsol": 166.4, "LDA": 157.1, "HSE06": 208.6}, {"member": "Ce", "r²SCAN+rVV10": 131.4, "r²SCAN": 144.8, "PBEsol": 137.0, "LDA": 134.1, "HSE06": 165.4}], "agreement": {"margin": 2.0, "all methods": {"on_each_member's_sign": {"agree": 2, "disagree": 0}, "on_each_pair's_order": {"agree": 1, "disagree": 0}}, "r²SCAN against r²SCAN+rVV10": {"on_each_member's_sign": {"agree": 2, "disagree": 0}, "on_each_pair's_order": {"agree": 1, "disagree": 0}, "mean_difference": 15.0, "mean_absolute_difference_as_percent_of_the_mean_size": 9.9, "mean_absolute_difference_in_changes_between_members_as_percent_of_their_mean_size": 7.9}, "PBEsol against r²SCAN+rVV10": {"on_each_member's_sign": {"agree": 2, "disagree": 0}, "on_each_pair's_order": {"agree": 1, "disagree": 0}, "mean_difference": 0.8, "mean_absolute_difference_as_percent_of_the_mean_size": 3.2, "mean_absolute_difference_in_changes_between_members_as_percent_of_their_mean_size": 24.6}, "LDA against r²SCAN+rVV10": {"on_each_member's_sign": {"agree": 2, "disagree": 0}, "on_each_pair's_order": {"agree": 1, "disagree": 0}, "mean_difference": -5.3, "mean_absolute_difference_as_percent_of_the_mean_size": 5.3, "mean_absolute_difference_in_changes_between_members_as_percent_of_their_mean_size": 41.0}, "HSE06 against r²SCAN+rVV10": {"on_each_member's_sign": {"agree": 2, "disagree": 0}, "on_each_pair's_order": {"agree": 1, "disagree": 0}, "mean_difference": 36.1, "mean_absolute_difference_as_percent_of_the_mean_size": 23.9, "mean_absolute_difference_in_changes_between_members_as_percent_of_their_mean_size": 10.8}}}, {"quantity": "the barrier on the lowest free path found, in meV per formula unit", "methods_and_checks": ["DFT, from structures that the learned potential PET-MAD proposed. Each semilocal functional has its own relaxations, and any other method is a single point on those of r²SCAN+rVV10. A barrier is its top over the starting state, so it leaves out the larger climb from any lower structure on the way. On a free path the rows of atoms needn't reverse in step, so its barrier depends on the cell's size. The main method is r²SCAN+rVV10. The other methods have only the saddle that is highest in the main one. Barriers have no measured values. The nearest checks against measurements follow, for r²SCAN+rVV10. The steepest slope of a uniform reversal's energy against its polarisation, on the route where it's least, against the coercive fields along c of (111) HfO2 films with Ce, Y or Zr: 7.7 times as large on 5 values (mark 50%). This missed our marks. Films switch by nuclei and moving walls."], "members": [{"member": "Si", "note": "No value, as the polar phase relaxed to a structure nearer to the tetragonal phase."}, {"member": "Ge", "note": "Its own record lists a doubt. The structure found as the free path's top lies no higher than an end of its path in LDA (4.3 meV per formula unit), so it's no top there, and isn't given as a barrier.", "r²SCAN+rVV10": 5.1, "r²SCAN": 5.4, "PBEsol": 7.7, "HSE06": 5.3}, {"member": "Ce", "r²SCAN+rVV10": 20.5, "r²SCAN": 21.2, "PBEsol": 18.4, "LDA": 13.0, "HSE06": 21.6}], "agreement": {"margin": 2.0, "all methods": {"on_each_member's_sign": {"agree": 2, "disagree": 0}, "on_each_pair's_order": {"agree": 1, "disagree": 0}}, "r²SCAN against r²SCAN+rVV10": {"on_each_member's_sign": {"agree": 2, "disagree": 0}, "on_each_pair's_order": {"agree": 1, "disagree": 0}, "mean_difference": 0.5, "mean_absolute_difference_as_percent_of_the_mean_size": 3.9, "mean_absolute_difference_in_changes_between_members_as_percent_of_their_mean_size": 2.6}, "PBEsol against r²SCAN+rVV10": {"on_each_member's_sign": {"agree": 2, "disagree": 0}, "on_each_pair's_order": {"agree": 1, "disagree": 0}, "mean_difference": 0.25, "mean_absolute_difference_as_percent_of_the_mean_size": 18.4, "mean_absolute_difference_in_changes_between_members_as_percent_of_their_mean_size": 30.5}, "HSE06 against r²SCAN+rVV10": {"on_each_member's_sign": {"agree": 2, "disagree": 0}, "on_each_pair's_order": {"agree": 1, "disagree": 0}, "mean_difference": 0.65, "mean_absolute_difference_as_percent_of_the_mean_size": 5.1, "mean_absolute_difference_in_changes_between_members_as_percent_of_their_mean_size": 5.8}}}, {"quantity": "the polarisation that reverses by the tetragonal structure, in μC/cm²", "methods_and_checks": ["DFT, from structures that the learned potential PET-MAD proposed. Each semilocal functional has its own relaxations, and any other method is a single point on those of r²SCAN+rVV10. The nearest checks against measurements follow, for r²SCAN+rVV10. The polarisation by the tetragonal route, against spontaneous ones inferred from Y-doped HfO2 films: 12% off on 3 values (mark 20%). This met our marks. That polarisation, against √3 times the remanent one of (111) HfO2 films with Ce, Y or Zr: 2.1 times as large on 5 values (mark 20%); the changes are 46% off; 2 of 2 go the right way. This missed our marks. A remanent value counts only the part of a film that is polar and switches."], "members": [{"member": "Si", "note": "No value, as the polar phase relaxed to a structure nearer to the tetragonal phase."}, {"member": "Ge", "r²SCAN+rVV10": 36.8, "r²SCAN": 34.5, "PBEsol": 38.2, "LDA": 40.6}, {"member": "Ce", "r²SCAN+rVV10": 47.0, "r²SCAN": 45.0, "PBEsol": 47.3, "LDA": 48.4}], "agreement": {"margin": 0.3, "all methods": {"on_each_member's_sign": {"agree": 2, "disagree": 0}, "on_each_pair's_order": {"agree": 1, "disagree": 0}}, "r²SCAN against r²SCAN+rVV10": {"on_each_member's_sign": {"agree": 2, "disagree": 0}, "on_each_pair's_order": {"agree": 1, "disagree": 0}, "mean_difference": -2.15, "mean_absolute_difference_as_percent_of_the_mean_size": 5.1, "mean_absolute_difference_in_changes_between_members_as_percent_of_their_mean_size": 2.9}, "PBEsol against r²SCAN+rVV10": {"on_each_member's_sign": {"agree": 2, "disagree": 0}, "on_each_pair's_order": {"agree": 1, "disagree": 0}, "mean_difference": 0.85, "mean_absolute_difference_as_percent_of_the_mean_size": 2.0, "mean_absolute_difference_in_changes_between_members_as_percent_of_their_mean_size": 10.8}, "LDA against r²SCAN+rVV10": {"on_each_member's_sign": {"agree": 2, "disagree": 0}, "on_each_pair's_order": {"agree": 1, "disagree": 0}, "mean_difference": 2.6, "mean_absolute_difference_as_percent_of_the_mean_size": 6.2, "mean_absolute_difference_in_changes_between_members_as_percent_of_their_mean_size": 23.5}}}, {"quantity": "the polarisation that reverses across the cation planes, in μC/cm²", "methods_and_checks": ["DFT, from structures that the learned potential PET-MAD proposed. Each semilocal functional has its own relaxations, and any other method is a single point on those of r²SCAN+rVV10. The nearest checks against measurements follow, for r²SCAN+rVV10. The polarisation by the tetragonal route, against spontaneous ones inferred from Y-doped HfO2 films: 12% off on 3 values (mark 20%). This met our marks. That polarisation, against √3 times the remanent one of (111) HfO2 films with Ce, Y or Zr: 2.1 times as large on 5 values (mark 20%); the changes are 46% off; 2 of 2 go the right way. This missed our marks. A remanent value counts only the part of a film that is polar and switches."], "members": [{"member": "Si", "note": "No value, as the polar phase relaxed to a structure nearer to the tetragonal phase."}, {"member": "Ge", "r²SCAN+rVV10": 83.8, "r²SCAN": 85.4, "PBEsol": 82.8, "LDA": 82.5}, {"member": "Ce", "r²SCAN+rVV10": 71.1, "r²SCAN": 72.5, "PBEsol": 71.5, "LDA": 72.2}], "agreement": {"margin": 0.3, "all methods": {"on_each_member's_sign": {"agree": 2, "disagree": 0}, "on_each_pair's_order": {"agree": 1, "disagree": 0}}, "r²SCAN against r²SCAN+rVV10": {"on_each_member's_sign": {"agree": 2, "disagree": 0}, "on_each_pair's_order": {"agree": 1, "disagree": 0}, "mean_difference": 1.5, "mean_absolute_difference_as_percent_of_the_mean_size": 1.9, "mean_absolute_difference_in_changes_between_members_as_percent_of_their_mean_size": 1.6}, "PBEsol against r²SCAN+rVV10": {"on_each_member's_sign": {"agree": 2, "disagree": 0}, "on_each_pair's_order": {"agree": 1, "disagree": 0}, "mean_difference": -0.3, "mean_absolute_difference_as_percent_of_the_mean_size": 0.9, "mean_absolute_difference_in_changes_between_members_as_percent_of_their_mean_size": 11.0}, "LDA against r²SCAN+rVV10": {"on_each_member's_sign": {"agree": 2, "disagree": 0}, "on_each_pair's_order": {"agree": 1, "disagree": 0}, "mean_difference": -0.1, "mean_absolute_difference_as_percent_of_the_mean_size": 1.5, "mean_absolute_difference_in_changes_between_members_as_percent_of_their_mean_size": 18.9}}}]}